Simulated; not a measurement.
{"formula": "EuCo2As2", "space_group": "I4/mmm", "property": "surface energy and work function", "of": {"face": "(1 0 1)", "termination": "As, with Co at 0.41 Å beneath it as cut"}, "method": {"name": "r²SCAN on a slab", "program": "dft", "known_error": "In our r²SCAN tests on four faces of Fe and Ni, work functions were 0.25 to 1.0 eV too low, and Fe's mean surface energy matched measurement; other magnets' are untested."}, "notes": ["The slab was started in the crystal's magnetic order, and no other was tried at the face.", "The surface stress is rough: in our test on one face of a metal, it went from 0.8 to 1.9 N/m with the mesh and the thickness.", "The moments are sizes, for each element's outermost atoms, however deep those lie. Each is within a sphere whose radius is about 0.4 of its atom's shortest bond, so a change in that bond at the face changes the value by that alone.", "The cut breaks 17.8 Eu–As (3.19 Å), 8.9 Co–As (2.32 Å), 8.9 Co–Co (2.84 Å) and 8.9 Eu–Co (3.29 Å) bonds per nm², for the two new faces together.", "The slab is bare and stoichiometric. A learned potential (PET-OMat) chose its cut and starting positions, from which r²SCAN relaxed it. A reconstruction may have been missed, and no other thickness was tried.", "The remaining notes are on the crystal's structure and ground state.", "r²SCAN puts Eu's filled 4f levels too high, which narrows the gap of a compound of divalent Eu or closes it, and its volume can be 5% too small.", "r²SCAN can give a metal moments that are too large, or that the real one lacks, and can choose the wrong order."], "caution": "Some of these results are doubtful; see the notes after them.", "structure": {"cell": {"a": 4.023, "c": 10.389}, "sites": [["Eu", "2a", 0, 0, 0], ["Co", "4d", 0, 0.5, 0.25], ["As", "4e", 0, 0, 0.3603]], "relaxed_in": "r²SCAN", "starting_structure": "a calculated one from the Materials Project", "slab": {"atoms": 15, "thickness_A": 11.3, "surface_cell": {"a": 4.02, "b": 5.92, "gamma": 109.9}}}, "values": {"surface_energy_J_per_m2": 1.15, "work_function_eV": 4.59, "tensile_surface_stress_averaged_over_directions_N_per_m": 0.7, "outer_atoms_move_out_from_slab_middle_A": {"As": 0.03}, "moment_within_spheres_of_topmost_atoms_μB": {"Co": 1.24, "Eu": 6.77}, "their_moment_within_spheres_in_the_crystal_μB": {"Co": 0.93, "Eu": 6.76}}, "ground_state": {"method": "r²SCAN", "program": "dft", "energy_above_hull_meV_per_atom": 0, "magnetic_order": "ferromagnetic"}, "notes_on_the_results": {"notes": ["Those differ slightly, which adds to the error of any difference between the runs, and can by itself fail a check.", "Another cut of this face gives 1.33 J/m²."]}, "run_times": {"this_property": ["The learned potential PET-OMat, first guess at the structure, which DFT may not use (5 atoms): 8 s on 4 vCPUs (AMD EPYC).", "The learned potential PET-OMat, screening and relaxations of candidate slabs, 3 runs (at most 96 atoms): from 28 s (1 face) to 93 s (12 faces) on 16 vCPUs, summing to 3.1 min.", "r²SCAN relaxation in a fixed cell, 4 runs (spin-polarised, cell with vacuum): from 32 s (10 atoms, 81 k-points, 8 steps) to 3.1 min (20 atoms, 45 k-points, 8 steps) on 16 vCPUs, summing to 5.5 min.", "r²SCAN single point, 9 runs (spin-polarised): from 23 s (5 atoms, 2,548 k-points) to 1.9 min (30 atoms, 70 k-points, cell with vacuum) on 16 vCPUs (AMD EPYC), summing to 9.9 min.", "r²SCAN single point (5 atoms, 2,450 k-points, spin-polarised): 2.5 min on 4 vCPUs (AMD EPYC).", "r²SCAN relaxation in a fixed cell (30 atoms, 36 k-points, spin-polarised, cell with vacuum, 6 steps): 18 min on 16 vCPUs (AMD EPYC).", "Together these used 9.9 vCPU-hours.", "These runs were for 5 cuts of its faces together."]}}